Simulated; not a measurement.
{"series": "on hydroxylated β-Ga₂O₃(010), with 5.8 terminal OH and 5.8 bridging OH per nm²: MCl₃ binds at O–H and loses Cl as HCl", "what_changes": "the central atom M", "about": "These values are gathered from the members' own records, and the series may have further members that aren't given here. A pair of members is compared in the methods that have both. The methods disagree on it if two put it in opposite orders, each by more than any stated margin, and it's otherwise too close to tell if one is within that margin. Signs are counted likewise. A percentage is null where the mean size is within the margin. Agreement between methods doesn't show that they're right.", "quantities": [{"quantity": "the adsorption energy, in eV", "methods_and_checks": ["Plane-wave PAW DFT on slabs in VASP 6.6.1, with no zero-point terms. A learned potential proposed the structures, r²SCAN+rVV10 converged them, and any other method is a single point on those. This sort of step missed our check against measurements. Against 4 measured apparent activation energies, of silanes with silica's OH and of water with Al–CH₃, with zero-point terms added, r²SCAN+rVV10 was off by 0.27 eV on average (31% of their mean size), and too low in 2. On the same structures the error was 0.26 eV (30%) in HSE06-D3(BJ), 0.28 eV (33%) in rev-vdW-DF2, 0.48 eV (56%) in RPBE. Of 5 differences over 0.3 eV between those cases, r²SCAN+rVV10 had the right sign in 3, and was off by 0.45 eV (55%) on average. One reference was measured in supercritical CO₂, and one is our slope through two measured rates. No barrier of a metal precursor, or on a nitride, was checked. As a rough test of energies, one molecule's ligand exchanges in r²SCAN+rVV10 released this share of a whole cycle's measured heat, which includes the film's condensation: 72% for Al₂O₃. These checks, and any counts of repeated searches, are from calculations in our DFT code, another code. On our DFT code's structures for 81 cases, VASP's barriers and energies differed from that code's by a mean 0.016 eV in r²SCAN+rVV10 (1.4% of their mean size), by 0.009 eV or less in HSE06-D3(BJ) and RPBE (under 1%), and by 0.031 eV in rev-vdW-DF2 (3%). In the 38 quickest of 64 cases that were repeated whole, r²SCAN+rVV10's values differed by a median 0.013 eV (1%). But three of those searches ended with another path or site, and had values up to fourfold, or 1.5 eV, apart. RPBE has no dispersion term, so can put a state that dispersion binds, as it does a large adsorbed molecule, far too high. The methods' agreement is therefore also counted without it."], "members": [{"member": "B", "note": "Its own record lists a doubt. In its adsorbed state a bond of the surface's own has already changed.", "r²SCAN+rVV10": -1.62, "HSE06-D3(BJ)": -1.68, "rev-vdW-DF2": -1.4, "RPBE": -0.24}, {"member": "Ga (monomer)", "r²SCAN+rVV10": -1.96, "HSE06-D3(BJ)": -1.94, "rev-vdW-DF2": -1.66, "RPBE": -0.57}], "agreement": {"margin": 0.03, "all methods but RPBE": {"on_each_member's_sign": {"agree": 2, "disagree": 0}, "on_each_pair's_order": {"agree": 1, "disagree": 0}}, "all methods": {"on_each_member's_sign": {"agree": 2, "disagree": 0}, "on_each_pair's_order": {"agree": 1, "disagree": 0}}, "HSE06-D3(BJ) against r²SCAN+rVV10": {"on_each_member's_sign": {"agree": 2, "disagree": 0}, "on_each_pair's_order": {"agree": 1, "disagree": 0}, "mean_difference": -0.02, "mean_absolute_difference_as_percent_of_the_mean_size": 2.2, "mean_absolute_difference_in_changes_between_members_as_percent_of_their_mean_size": 23.5}, "rev-vdW-DF2 against r²SCAN+rVV10": {"on_each_member's_sign": {"agree": 2, "disagree": 0}, "on_each_pair's_order": {"agree": 1, "disagree": 0}, "mean_difference": 0.26, "mean_absolute_difference_as_percent_of_the_mean_size": 14.5, "mean_absolute_difference_in_changes_between_members_as_percent_of_their_mean_size": 23.5}, "RPBE against r²SCAN+rVV10": {"on_each_member's_sign": {"agree": 2, "disagree": 0}, "on_each_pair's_order": {"agree": 1, "disagree": 0}, "mean_difference": 1.39, "mean_absolute_difference_as_percent_of_the_mean_size": 77.4, "mean_absolute_difference_in_changes_between_members_as_percent_of_their_mean_size": 2.9}}}, {"quantity": "the reaction energy, in eV", "methods_and_checks": ["Plane-wave PAW DFT on slabs in VASP 6.6.1, with no zero-point terms. A learned potential proposed the structures, r²SCAN+rVV10 converged them, and any other method is a single point on those. This sort of step missed our check against measurements. Against 4 measured apparent activation energies, of silanes with silica's OH and of water with Al–CH₃, with zero-point terms added, r²SCAN+rVV10 was off by 0.27 eV on average (31% of their mean size), and too low in 2. On the same structures the error was 0.26 eV (30%) in HSE06-D3(BJ), 0.28 eV (33%) in rev-vdW-DF2, 0.48 eV (56%) in RPBE. Of 5 differences over 0.3 eV between those cases, r²SCAN+rVV10 had the right sign in 3, and was off by 0.45 eV (55%) on average. One reference was measured in supercritical CO₂, and one is our slope through two measured rates. No barrier of a metal precursor, or on a nitride, was checked. As a rough test of energies, one molecule's ligand exchanges in r²SCAN+rVV10 released this share of a whole cycle's measured heat, which includes the film's condensation: 72% for Al₂O₃. These checks, and any counts of repeated searches, are from calculations in our DFT code, another code. On our DFT code's structures for 81 cases, VASP's barriers and energies differed from that code's by a mean 0.016 eV in r²SCAN+rVV10 (1.4% of their mean size), by 0.009 eV or less in HSE06-D3(BJ) and RPBE (under 1%), and by 0.031 eV in rev-vdW-DF2 (3%). In the 38 quickest of 64 cases that were repeated whole, r²SCAN+rVV10's values differed by a median 0.013 eV (1%). But three of those searches ended with another path or site, and had values up to fourfold, or 1.5 eV, apart. RPBE has no dispersion term, so can put a state that dispersion binds, as it does a large adsorbed molecule, far too high. The methods' agreement is therefore also counted without it."], "members": [{"member": "B", "note": "Its own record lists a doubt.", "r²SCAN+rVV10": -1.22, "HSE06-D3(BJ)": -1.29, "rev-vdW-DF2": -1.12, "RPBE": -0.51}, {"member": "Ga (monomer)", "r²SCAN+rVV10": -1.45, "HSE06-D3(BJ)": -1.41, "rev-vdW-DF2": -1.14, "RPBE": -0.32}], "agreement": {"margin": 0.03, "all methods but RPBE": {"on_each_member's_sign": {"agree": 2, "disagree": 0}, "on_each_pair's_order": {"agree": 0, "disagree": 0, "too_close_to_tell": 1}}, "all methods": {"on_each_member's_sign": {"agree": 2, "disagree": 0}, "on_each_pair's_order": {"agree": 0, "disagree": 1}}, "HSE06-D3(BJ) against r²SCAN+rVV10": {"on_each_member's_sign": {"agree": 2, "disagree": 0}, "on_each_pair's_order": {"agree": 1, "disagree": 0}, "mean_difference": -0.015, "mean_absolute_difference_as_percent_of_the_mean_size": 4.1, "mean_absolute_difference_in_changes_between_members_as_percent_of_their_mean_size": 47.8}, "rev-vdW-DF2 against r²SCAN+rVV10": {"on_each_member's_sign": {"agree": 2, "disagree": 0}, "on_each_pair's_order": {"agree": 0, "disagree": 0, "too_close_to_tell": 1}, "mean_difference": 0.205, "mean_absolute_difference_as_percent_of_the_mean_size": 15.4, "mean_absolute_difference_in_changes_between_members_as_percent_of_their_mean_size": 91.3}, "RPBE against r²SCAN+rVV10": {"on_each_member's_sign": {"agree": 2, "disagree": 0}, "on_each_pair's_order": {"agree": 0, "disagree": 1}, "mean_difference": 0.92, "mean_absolute_difference_as_percent_of_the_mean_size": 68.9, "mean_absolute_difference_in_changes_between_members_as_percent_of_their_mean_size": 182.6}}}]}